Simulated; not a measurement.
{"formula": "SrAl2O4", "space_group": "C2", "property": "Seebeck coefficient against doping and temperature", "of": {"carriers": "holes"}, "method": {"name": "Boltzmann equation at a constant relaxation time, on r²SCAN's bands with spin–orbit coupling", "program": "The DFT code and BoltzTraP2 26.3.1", "known_error": "In our only tests with gaps over 1 eV in r²SCAN, on three oxides and TiCoSb, whose gaps reach 2.2 eV, it fell short of all 14 measured coefficients, typically by a third. Our checks add no k-points between the lines that a note describes, so a value can occasionally be off by several times what they show, above all where many bands cross near an edge, as in a supercell."}, "notes": ["Each mass is that of one parabolic band with as many holes and the same conductivity or Seebeck coefficient.", "The values without an axis are for grains of all orientations side by side. In so low a symmetry the axes are the conductivity's principal ones, which are found anew at each doping and temperature.", "While one sign of carrier conducts, the coefficient depends on how the relaxation time changes with energy, and not on its length. The second set of values has scattering in proportion to the density of states, which in doped crystals missed measurements by more, nearly always falling short, and sometimes had the wrong sign.", "Doping only moves the Fermi level in the static crystal's bands, which is crude at 10²¹ per cm³. Phonon drag and polarons are left out, and whether the crystal can be so doped or so heated isn't calculated.", "The remaining notes are on the crystal's structure and ground state.", "The gap in r²SCAN is typically 20 to 30% too narrow, by our tests."], "caution": "Some of these results are doubtful; see the notes after them.", "values": {"net_doping_per_cm3": [1e+18, 1e+19, 1e+20, 1e+21], "seebeck_coefficient_microvolt_per_K": {"300 K": [800, 602, 404, 204], "600 K": [851, 653, 454, 256], "900 K": [881, 682, 484, 285]}, "seebeck_coefficient_with_scattering_by_density_of_states_microvolt_per_K": {"300 K": [787, 589, 391, 194], "600 K": [854, 656, 458, 261], "900 K": [896, 698, 499, 302]}, "seebeck_coefficient_by_axis_microvolt_per_K": {"best conducting": {"300 K": [802, 604, 406, 207], "600 K": [858, 660, 462, 264], "900 K": [891, 693, 494, 296]}, "second": {"300 K": [793, 594, 396, 194], "600 K": [837, 639, 440, 240], "900 K": [863, 664, 466, 266]}, "third": {"300 K": [808, 609, 411, 212], "600 K": [855, 657, 458, 259], "900 K": [882, 683, 485, 286]}}, "conductivity_over_relaxation_time_1e18_per_ohm_m_s": {"300 K": [0.0026, 0.026, 0.26, 2.4], "600 K": [0.0017, 0.017, 0.17, 1.7], "900 K": [0.0014, 0.014, 0.14, 1.3]}, "conductivity_over_relaxation_time_by_axis_1e18_per_ohm_m_s": {"best conducting": {"300 K": [0.0034, 0.034, 0.33, 3.2], "600 K": [0.0023, 0.023, 0.23, 2.2], "900 K": [0.0019, 0.019, 0.19, 1.9]}, "second": {"300 K": [0.0025, 0.025, 0.25, 2.3], "600 K": [0.0016, 0.016, 0.16, 1.5], "900 K": [0.0011, 0.011, 0.11, 1.1]}, "third": {"300 K": [0.0019, 0.019, 0.19, 1.8], "600 K": [0.0013, 0.013, 0.13, 1.3], "900 K": [0.001, 0.01, 0.1, 1.0]}}, "fermi_level_below_the_valence_band_top_eV": {"300 K": [-0.19, -0.13, -0.07, -0.01], "600 K": [-0.43, -0.31, -0.19, -0.07], "900 K": [-0.68, -0.5, -0.32, -0.14]}, "conductivity_mass_in_electron_masses": {"300 K": [11, 11, 11, 12], "600 K": [16, 16, 16, 17], "900 K": [21, 21, 21, 21]}, "seebeck_mass_in_electron_masses": {"300 K": [11, 11, 11, 9.9], "600 K": [8.0, 8.0, 8.0, 7.7], "900 K": [6.7, 6.7, 6.7, 6.5]}, "highest_power_factor_over_relaxation_time_1e10_W_per_m_K2_s": {"300 K": 10, "600 K": 11, "900 K": 11}, "doping_at_that_power_factor_per_cm3": {"300 K": 1e+21, "600 K": 1e+21, "900 K": 1e+21}, "seebeck_coefficient_at_that_power_factor_microvolt_per_K": {"300 K": 204, "600 K": 256, "900 K": 285}, "gap_of_these_bands_eV": 4.87}, "structure": {"cell": {"a": 8.974, "b": 5.069, "c": 8.502, "beta": 93.64}, "sites": [["Sr", "4c", 0.0126, 0, 0.2413], ["Al", "4c", 0.1659, 0.4799, 0.5529], ["Al", "4c", 0.1671, 0.5339, 0.9437], ["O", "2a", 0, 0.6722, 0], ["O", "2b", 0, 0.3044, 0.5], ["O", "4c", 0.1667, 0.6128, 0.7434], ["O", "4c", 0.1735, 0.1909, 0.9699], ["O", "4c", 0.1867, 0.7507, 0.4295]], "relaxed_in": "r²SCAN", "starting_structure": "a calculated one from the Materials Project"}, "ground_state": {"method": "r²SCAN", "program": "dft", "energy_above_hull_meV_per_atom": 15, "magnetic_order": "none"}, "notes_on_the_results": {"notes": ["The holes are so heavy that they may hop rather than move in bands, which the calculation assumes.", "The bands have a gap of 4.87 eV, against a gap of 4.87 eV without spin–orbit coupling.", "Within 0.3 eV of their top, the valence bands have maxima at the zone-boundary point k = (0.5, 0.5, 0) (2 valleys), at the zone-boundary point k = (1, 0, −0.5) (one valley, 0.01 eV lower), at the zone-boundary point k = (1, 0, −0.5) (one valley, 0.07 eV lower) and at the zone-boundary point k = (0, 0, 0.5) (one valley, 0.23 eV lower). Here k is in the reciprocal axes of the conventional cell. Valleys with a barrier of under 15 meV between them count as one. Where two bands cross, the interpolation can make the crossing look like a valley.", "The sums count the calculated bands' states within 1.2 eV of the band edges, with BoltzTraP2's limit on the Fermi function's argument (fd._FD_XMAX) set to 60. For the second set, our script finds the mean squared velocity at each energy in bins of 0.005 meV, on up to eight randomly shifted k-meshes.", "BoltzTraP2 interpolated the bands from 481 k-points that symmetry leaves distinct, and misses further points near the edges by about 1 meV. The crystal's lattice planes lie up to 8.5 Å apart, so each k-point near a band edge was put on a line of 12 across the zone, at right angles to those planes. As a check, the sums were repeated with lines of half as many, and with a Fourier series that is smoother from one line to the next, each time with other random shifts. That changes the given tables of Seebeck coefficients and conductivities by 1% or less, with a coefficient's size taken as at least 86 μV/K and at most 500.", "The highest power factor is sought among the dopings of 10¹⁷ to 10²¹ per cm³ that give the coefficient the carriers' own sign, and leave the Fermi level within 0.5 eV of the gap. At 300, 600 and 900 K it is still rising at one of those limits.", "The remaining notes are on the crystal's structure and ground state.", "The crystal lies 15 meV per atom above another structure of this formula, a measured one (COD 2002284) in space group P2_1."]}, "run_times": {"this_property": ["r²SCAN+SOC single point with band energies, 3 runs (14 atoms, 48 k-points): from 21 s (bands at 26 k-points) to 52 s (bands at 70 k-points) on 16 vCPUs (Intel Xeon), summing to 1.7 min.", "r²SCAN+SOC single point with band energies, 2 runs (14 atoms, 48 k-points): 84 s (bands at 182 k-points) and 92 s (bands at 183 k-points) on 16 vCPUs (Intel Xeon).", "BoltzTraP2, band interpolation and Boltzmann transport, 3 runs (14 atoms, 24 bands): from 69 s (310 irreducible k-points) to 76 s (481 irreducible k-points) on 4 vCPUs (Intel Xeon), summing to 3.7 min.", "BoltzTraP2, band interpolation and search for valleys (14 atoms, 24 bands, 122 irreducible k-points): 6 s on 4 vCPUs (AMD EPYC).", "Together these used 89 vCPU-minutes."]}}